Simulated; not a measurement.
{"formula": "SrSe", "space_group": "Fm-3m", "property": "a U for most anions' p and metals' d shells, and the gap", "method": {"name": "ACBN0, starting from the crystal as relaxed in r²SCAN+rVV10", "program": "Octopus 16.4; Quantum ESPRESSO 7.5", "run_in": "PBEsol+U by ACBN0", "as_run": ["Octopus calculated a U, less its J, for each shell below, from its own orbitals and occupations by ACBN0, self-consistently in PBEsol, without spin or spin–orbit coupling and with no atom moved."], "by_quantity": ["band gap: PBEsol with ACBN0's U's"], "in_general": "ACBN0 gives most anions' p shells and most metals' filled or filling d shells a U, from their Hartree–Fock energy, self-consistently in PBEsol without spin–orbit coupling. Its orbitals aren't orthogonalised, which can change gaps by 1 eV. A magnet starts from its ground state's order, and its orbitals' states aren't searched. On 67 crystals, four magnetic, our tests missed measured gaps by 0.5 eV on average, and by up to 2.4. Octopus calculates the U's and the bands, and Quantum ESPRESSO checks the gap with the same U's. Our own scripts read the gaps from them."}, "notes": ["Octopus calculated a U, less its J, for each shell below, from its own orbitals and occupations by ACBN0, self-consistently in PBEsol, without spin or spin–orbit coupling and with no atom moved.", "Hubbard U: Se 4p 4.83 eV. No other shell gets one. A state counts towards a U by its share on that shell, so the U is smaller, often by half, where the shell's band mixes with another.", "The band edges were sought on the k-mesh, and at the ground state's own edges and nearest valleys."], "values": {"band_gap_by_ACBN0_in_eV": 3.59, "mean_U_of_the_most_electronegative_anion's_p_shell_by_ACBN0_in_eV": 4.8}, "structure": {"cell": {"a": 6.242}, "sites": [["Sr", "4a", 0, 0, 0], ["Se", "4b", 0.5, 0.5, 0.5]], "relaxed_in": "r²SCAN+rVV10", "starting_structure": "a measured one from the Crystallography Open Database"}, "notes_on_the_results": {"notes": ["Band gap: those U's give 3.59 eV (Quantum ESPRESSO, which checks it, gives 3.62 eV). It is indirect, and the least direct one is 4.42 eV. In plain PBEsol, on the same structure, the gap is 2.09 eV."]}, "run_times": {"this_calculation": ["Octopus, PBEsol ACBN0 self-consistent DFT+U ground state with a second run without U (2 atoms, 4×4×4 k-mesh, 26×26×26 real-space grid): 89 s on 16 vCPUs (AMD EPYC)."]}}